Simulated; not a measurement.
{"formula": "Pd15Cu4Ag", "space_group": "P4/mmm", "property": "relaxed structure and formation energy", "method": {"name": "r²SCAN", "program": "dft", "known_error": "On alloys and other crystals with few anions or none in our tests, it missed measured formation enthalpies by 0.05 eV per atom and volumes by 1.5% on average. Its competing phases and elements may have used any of our builds. Put on one zero, their energies agreed within 0.13 meV per atom in nine of ten, but about one magnetic run in fifty ended in another state."}, "notes": ["A learned potential took the relaxation's first steps, and DFT finished it. No distortion of lower symmetry was looked for, except any that an order of spins or orbitals brings, so the crystal may be unstable against one.", "The hull is built from a list of measured and predicted phases of these elements, in the same method. Most of those were relaxed by a learned potential and then loosely by DFT, which in a few left the potential's cell as it was.", "In our tests the cohesive energies of 22 transition metals missed by 0.4 eV per atom on average, and a compound carries its elements' errors in proportion.", "The states at the Fermi level are averaged over about 0.1 eV.", "A label such as Pd1 counts that element's sites, in the structure's order.", "The formation energy is relative to fcc Pd (ferromagnetic in r²SCAN, unlike the real metal; the moments lower that metal by about 10 meV per Pd atom), fcc Cu and fcc Ag.", "Our list of phases has no other structure of this formula, so none was compared."], "structure": {"cell": {"a": 3.871, "c": 19.204}, "sites": [["Pd", "1a", 0, 0, 0], ["Pd", "2e", 0, 0.5, 0.5], ["Pd", "2g", 0, 0, 0.2045], ["Pd", "2g", 0, 0, 0.4014], ["Pd", "4i", 0, 0.5, 0.1061], ["Pd", "4i", 0, 0.5, 0.3029], ["Cu", "2h", 0.5, 0.5, 0.2043], ["Cu", "2h", 0.5, 0.5, 0.4015], ["Ag", "1c", 0.5, 0.5, 0]], "relaxed_in": "r²SCAN", "before_relaxation": {"source": "a calculated one from the Alexandria database", "space_group": "P4/mmm", "cell": {"a": 3.906, "c": 19.554}, "sites": [["Pd", "1a", 0, 0, 0], ["Pd", "2e", 0, 0.5, 0.5], ["Pd", "2g", 0, 0, 0.2044], ["Pd", "2g", 0, 0, 0.4014], ["Pd", "4i", 0, 0.5, 0.1059], ["Pd", "4i", 0, 0.5, 0.3028], ["Cu", "2h", 0.5, 0.5, 0.2041], ["Cu", "2h", 0.5, 0.5, 0.4013], ["Ag", "1c", 0.5, 0.5, 0]]}}, "values": {"formation_energy_eV_per_atom": -0.054, "energy_above_hull_meV_per_atom": 3, "cohesive_energy_eV_per_atom": 4.05, "band_gap_eV": 0.0, "states_at_fermi_level_per_eV_per_atom": 1.06, "unenhanced_sommerfeld_coefficient_mJ_per_K2_per_mol_of_atoms": 2.49, "density_g_per_cm3": 11.3, "volume_Å3_per_atom": 14.39, "magnetic_order": "none", "dimensions_of_bonding": 3, "is_polar": false, "nearest_neighbours_Å": {"Pd–Cu": 2.7, "Pd–Pd": 2.7, "Pd–Ag": 2.74}, "neighbours": {"Pd1": "4 Ag at 2.74 Å and 8 Pd at 2.81 Å [cuboctahedron]", "Pd2 and Pd6": "4 Cu at 2.71 Å and 8 Pd at 2.70 to 2.74 Å [cuboctahedron]", "Pd3 and Pd4": "8 Pd at 2.70 to 2.71 Å and 4 Cu at 2.74 Å [cuboctahedron]", "Pd5": "2 Cu at 2.70 Å, 8 Pd (2 at 2.71, 4 at 2.74 and 2 at 2.81 Å) and 2 Ag at 2.81 Å [cuboctahedron]", "Cu1 and Cu2": "12 Pd at 2.70 to 2.74 Å [cuboctahedron]", "Ag": "12 Pd (4 at 2.74 and 8 at 2.81 Å) [cuboctahedron]"}, "shortest_distances_of_other_pairs_Å": {"Cu–Cu": 3.78, "Ag–Ag": 3.87, "Cu–Ag": 3.92}, "lowest_mixture_of_other_formulas": [{"formula": "Pd", "share_of_atoms": 0.5}, {"formula": "PdCu", "space_group": "Pm-3m", "share_of_atoms": 0.4, "formation_energy_eV_per_atom": -0.124, "structure_is_from": "the Materials Project"}, {"formula": "PdAg", "space_group": "R-3m", "share_of_atoms": 0.1, "formation_energy_eV_per_atom": -0.076, "structure_is_from": "the Materials Project"}], "energy_above_that_mixture_meV_per_atom": 3}, "notes_on_the_results": {"notes": ["The relaxed crystal is itself among the listed phases, one from Alexandria.", "Weak moments appear on a coarse mesh of k-points, but not on the finest."]}, "run_times": {"relaxation_and_ground_state": ["The learned potential PET-MAD, first guess at the structure, which DFT may not use (20 atoms): 17 s on 4 vCPUs (AMD EPYC).", "r²SCAN single point, 2 runs (20 atoms): 18 s (36 k-points, spin-polarised) and 35 s (144 k-points, light settings) on 4 vCPUs (Intel Xeon).", "r²SCAN single point, 14 runs (20 atoms): from 8 s to 2.1 min (both of those: 144 k-points, spin-polarised, light settings) on 16 vCPUs, summing to 8.5 min.", "r²SCAN relaxation (20 atoms, 128 k-points, spin-polarised, 4 steps): 31 s on 16 vCPUs (Intel Xeon).", "r²SCAN single point with band energies (20 atoms, 144 k-points, bands at 111 k-points): 29 s on 16 vCPUs (Intel Xeon).", "Together these used 2.6 vCPU-hours."]}}